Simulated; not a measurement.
{"formula": "Ca7Sn3O2", "space_group": "Cmmm", "property": "optical response and colour of a metal", "method": {"name": "r²SCAN", "program": "dft", "known_error": "In our tests on 21 metals, its reflectance near 633 nm missed the measured one by 4 percentage points in the median, but by 19 to 28 in copper, TiN and AuAl₂, and in an earlier test by 38 in VN."}, "notes": ["The spectrum is that of independent particles, without local fields or spin–orbit coupling. The free electrons' damping isn't calculated, but taken as 0.1 eV. The transitions between bands are smeared by 0.1 eV, and their lifetimes, which would smooth peaks and dips, are left out.", "A reflectance is a flat surface's at normal incidence, and the colour is that of its mirror reflection in daylight. They and ε are means over polarisations. The film is free-standing and has that mean ε, and the sunlight is AM1.5G. The sphere is far smaller than the wavelength, and a value for a range is a mean over photon energy. The dip is the lowest clear local minimum from 390 to 750 nm, and its place is only rough.", "The lowest plasmon is taken as the first energy at which ε₁ rises through zero with an ε₂ under 2, or under 5 if that zero is sharp. The strongest peak of energy loss can lie far higher. Over 8 eV ε₁ often grazes zero, so the plasmon can be many eV wide, and another zero could have counted. Its energy hasn't been tested against measurement."], "values": {"unscreened_plasma_energy_of_free_electrons_eV": 1.9, "least_unscreened_plasma_energy_over_polarisations_eV": 1.26, "polarisation_of_plasmon_and_onset": "along a", "lowest_plasmon_eV": 8.64, "interband_onset_eV": null, "reflectance_percent": {"450 nm": 38, "550 nm": 38, "633 nm": 41, "650 nm": 41}, "permittivity_at_633_nm": {"ε1": 5.8, "ε2": 12}, "dip_in_reflectance": {"wavelength_nm": 410, "reflectance_percent": 28}, "interband_ε2": {"0.5 eV": 20, "0.75 eV": 10, "1 eV": 8.1, "1.25 eV": 8.7, "1.5 eV": 9.3, "2 eV": 12, "3 eV": 6.7, "5 eV": 5.6}, "colour_CIELAB": {"L*": 69, "a*": 1, "b*": 2, "C*": 2}, "sunlight_absorbed_by_an_opaque_piece_percent": 62, "daylight_through_a_10_nm_film_percent": 38, "width_of_hyperbolic_range_eV": 0.0, "absorption_of_a_small_sphere_in_water_um2_per_um3": {"400 to 700 nm": 17, "700 to 1350 nm": 5.7}, "mean_interband_ε2_from_800_to_2500_nm": 10}, "structure": {"cell": {"a": 4.835, "b": 24.524, "c": 4.754}, "sites": [["Ca", "2a", 0, 0, 0], ["Ca", "4i", 0, 0.1991, 0], ["Ca", "4i", 0, 0.4003, 0], ["Ca", "4j", 0, 0.0967, 0.5], ["Sn", "2c", 0.5, 0, 0.5], ["Sn", "4j", 0, 0.3062, 0.5], ["O", "4i", 0, 0.098, 0]], "relaxed_in": "r²SCAN", "starting_structure": "a calculated one from the Alexandria database"}, "ground_state": {"method": "r²SCAN", "program": "dft", "energy_above_hull_meV_per_atom": 90, "magnetic_order": "none"}, "notes_on_the_results": {"notes": ["The free electrons' plasma energy is 1.90 eV (2.6 along a, 1.6 along b and 1.3 along c). The plasmon is given for light polarised along a, where the crystal conducts best. That polarisation's ε₁ first rises through zero at 0.67 eV, but with an ε₂ of 6.7 that is too damped to count as a plasmon. The lowest zero that is sharp, or has little loss, is the plasmon at 8.64 eV.", "Up to 8 eV, the mean ε₂ of the transitions between bands has local peaks of 12 at 1.8 eV and 11 at 3.5 eV. For light polarised along a, the ε₂ of the transitions between bands is already over 1 at 0.3 eV, the lowest energy that is looked at, so no onset is given. A clear window, in which it stays under 1 just above the plasmon, is looked for only where the plasmon lies under 5 eV.", "At 633 nm, depending on the polarisation, it reflects 39% along a, 46% along b and 37% along c, a contrast of 9 points.", "Between 0.5 and 5 eV, a small sphere of it in water absorbs with its most prominent peak at 2.86 eV, where its cross-section for each volume is 28 μm² per μm³ and ε is −0.88 + 6.0i for the polarisation that absorbs most. By 5 eV that cross-section has risen further, to 85. The sphere's plasmon needs ε₁ near −3.5 and a small ε₂.", "From 3.57 eV to 4.70 eV, ε₁ is negative for one polarisation and positive for another, and that is the widest of several such stretches. But to count as hyperbolic it has to be larger in size than ε₂ in both, and no such range is 0.05 eV wide. Within that stretch it comes nearest at 4.56 eV, where ε is 0.90 + 7.3i along a, −2.0 + 5.8i along b and −2.0 + 9.3i along c."]}, "run_times": {"this_property": ["r²SCAN single point with independent-particle optics (12 atoms, 243 k-points, 114 empty bands): 73 min on 4 vCPUs (AMD EPYC)."]}}